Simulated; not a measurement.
{"material": "amorphous Mg₀.₆Al₀.₄O₁.₂ on 4H-SiC", "family": "amorphous insulators on GaN and silicon carbide", "design": {"channel": "4H-SiC", "host": "Mg", "guest": "Al", "share": 0.4, "nitrogen": 0}, "what": "band alignment of amorphous Mg₀.₆Al₀.₄O₁.₂ on 4H-SiC(0001)", "method": "The line-up is the mean of 10 stacks in r²SCAN, and the insulator's edges are the median of 6 vibrating cells in dielectric-dependent PBE0. All were quenched with the learned potential PET-MAD. The channel's edges are HSE06's, with spin–orbit coupling. The code is our DFT code, but for the channel's lattice and spin–orbit shift and the permittivity, which are VASP's. The interfaces are abrupt, with no interlayer. A stack has a gap if r²SCAN gives it over 0.3 eV at its one k-point. The others are averaged in, and the barriers are unsound if they are the majority. The optical permittivity is from r²SCAN in VASP.", "check_against_measurements": {"summary": "Barriers for holes were compared with 18 photoemission values from three groups, mostly of simple oxides on GaN. A change of insulator within one group's values was 0.63 eV off, against 1.03 eV for predicting no change, but among the metal oxides alone it was hardly better than predicting no change. Barriers for electrons failed the same check (1.6 eV off, no better than no change), and oxynitrides, the interface's own dipole and the other properties are unchecked.", "properties": {"barrier for holes": {"bar": "missed, with an error in a change of 0.63 eV, where 0.5 was allowed and predicting no change gives 1.03", "least_change_taken_as_resolved": "0.65 eV"}}, "failed": {"barrier for electrons": "an error in a change of 1.63 eV, against a bar of 0.50 and 1.60 for predicting no change"}}, "known_limit": "Against 12 measured cases on GaN and SiC, ten of this method's conduction edges were within about 0.8 eV, as often high as low. MgO's was about 3 eV too low, and that of an oxide of Al and Ti 1.5 eV too high. So a change in the barrier for electrons between insulators was no better than predicting none.", "caveats": ["By our own rule, a cell is partly crystallised if its cations' strongest Bragg peak is over half a perfect crystal's. Glassy ones have 0.15 to 0.4 of it, and some lie between.", "The hybrid's gaps of these glasses can miss those of real films by about 2 eV either way. Silica's is 9.9 eV against a measured 8.9 (Afanas'ev and Stesmans, 2000), and MgO's barriers on GaN are 2.3 eV for holes and 0.1 for electrons, against a measured 1.2 and 2.8 (Supardan and colleagues, 2019)."], "why_null": "On GaN, this method put the conduction edge about 3 eV too low for MgO, and 1.5 eV too high for an oxide of Al and Ti, so it gives no barrier for electrons for insulators like those.", "percent_of_stacks_with_a_gap": 100.0, "channel_gap_ev": 3.137, "values": {"electron_barrier_ev": null, "hole_barrier_ev": 2.837, "insulator_gap_ev": 6.399, "density_g_cm3": 2.823, "optical_permittivity": 2.707}, "standard_errors_of_sampling": {"electron_barrier_ev": null, "hole_barrier_ev": 0.171, "insulator_gap_ev": 0.098, "density_g_cm3": 0.026, "optical_permittivity": 0.017}, "partly_crystallised_but_counted_with_the_rest": {"stacks": "1 of 10", "cells_of_the_glass": "0 of 6"}, "definitions": "The barrier for holes is the channel's valence edge less the insulator's, and that for electrons is the insulator's conduction edge less the channel's. By our own rule, the glass's valence edge passes over one filled level for every 20 anions, which in oxides usually puts it 0.2 to 0.7 eV under the highest, and with nitrogen can put it further. Its conduction edge passes over up to as many empty levels that are spread over fewer than ten atoms.", "run_times": ["r²SCAN and HSE06 on the channel's crystal in our DFT code (8 atoms): 8 s on 16 vCPUs (Intel Xeon).", "melt, quench and vibrations of the glass with PET-MAD, 6 runs (132 atoms): 1,480 to 3,333 s each on 4 vCPUs (AMD EPYC, Intel Xeon).", "r²SCAN relaxation of the glass in our DFT code, 6 runs (132 atoms): 103 to 296 s each on 16 vCPUs (AMD EPYC).", "levels of the glass in our DFT code, once with HSE06 and twice with dielectric-dependent PBE0, 6 runs (132 atoms): 271 to 443 s each on 16 vCPUs (AMD EPYC).", "melt and quench of the insulator on the channel with PET-MAD, 10 runs (301 atoms): 919 to 1,281 s each on 16 vCPUs (AMD EPYC, Intel Xeon).", "r²SCAN relaxation of the stack in our DFT code, 10 runs (397 atoms): 138 to 260 s each on 16 vCPUs (AMD EPYC, Intel Xeon)."]}